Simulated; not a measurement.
{"formula": "CaAlAsO", "space_group": "P6_3mc", "property": "Raman spectrum", "method": {"name": "harmonic modes at Γ, from force constants, Born charges and Raman tensors by perturbation theory in r²SCAN, with Placzek's formula for a powder's areas at 532 nm and 300 K, off resonance", "program": "The DFT code, with our own scripts for the modes, their symmetries and their areas", "known_error": "In our tests on 40 insulators, half of 110 measured Raman lines were met within 1.4%, and nine in ten within 7%; the line of largest area was the one that is measured strongest in 8 of 10 crystals (whose spectra we took from memory), and no efficiency was set against a measured one."}, "notes": ["Strongest means of largest area. Widths aren't calculated, and a narrow line may stand taller.", "Only a few kinds of bond are examined in naming a mode's motion, so it may also stretch others.", "Polar modes are given at their transverse frequencies, with only the Raman area that is scattered within about 15 cm⁻¹ of those. Their longitudinal and oblique waves scatter at other frequencies, and are left out of the lines, the total and the shares.", "Stability away from Γ wasn't calculated.", "The remaining notes are on the crystal's structure and ground state.", "The gap in r²SCAN is typically 20 to 30% too narrow, by our tests."], "caution": "Some of these results are doubtful; see the notes after them.", "values": {"lines_allowed_by_symmetry": 10, "strongest_line_cm-1": 320, "strongest_line_percent_of_area": 39, "strongest_line_efficiency_1e-9_per_cm_per_sr": 260, "total_efficiency_1e-9_per_cm_per_sr": 670, "lines": [{"frequency_cm-1": 77, "symmetry": "E2", "area_percent_of_strongest": 33, "kinetic_energy_and_motion": "As 58%, Al 20%"}, {"frequency_cm-1": 122, "symmetry": "E2", "area_percent_of_strongest": 22, "kinetic_energy_and_motion": "Ca 69%, As 19%"}, {"frequency_cm-1": 144, "symmetry": "E1", "area_percent_of_strongest": 28, "kinetic_energy_and_motion": "Ca 59%, As 30%"}, {"frequency_cm-1": 176, "symmetry": "A1", "area_percent_of_strongest": 42, "kinetic_energy_and_motion": "Ca 63%, As 37%"}, {"frequency_cm-1": 304, "symmetry": "E1", "area_percent_of_strongest": 19, "kinetic_energy_and_motion": "O 71%"}, {"frequency_cm-1": 305, "symmetry": "E2", "area_percent_of_strongest": 3, "kinetic_energy_and_motion": "O 65%, Ca 15%; shifts AlO groups"}, {"frequency_cm-1": 320, "symmetry": "A1", "area_percent_of_strongest": 100, "kinetic_energy_and_motion": "Al 44%, O 28%, As 16%; shifts AlO groups"}, {"frequency_cm-1": 358, "symmetry": "E1", "area_percent_of_strongest": 6, "kinetic_energy_and_motion": "Al 71%, As 15%; turns AlO groups"}, {"frequency_cm-1": 361, "symmetry": "E2", "area_percent_of_strongest": 2, "kinetic_energy_and_motion": "Al 66%, O 18%; turns AlO groups"}, {"frequency_cm-1": 729, "symmetry": "A1", "area_percent_of_strongest": 3, "kinetic_energy_and_motion": "O 61%, Al 38%; stretches Al–O"}], "optical_modes_by_where_symmetry_allows_them": {"Raman": "4E2", "Raman and infrared": "3A1 + 3E1", "neither Raman nor infrared": "4B1"}, "mean_electronic_permittivity": 5.79}, "structure": {"cell": {"a": 3.898, "c": 11.277}, "sites": [["Ca", "2b", "1/3", "2/3", 0], ["Al", "2a", 0, 0, 0.2195], ["As", "2b", "1/3", "2/3", 0.3025], ["O", "2a", 0, 0, 0.0642]], "relaxed_in": "r²SCAN", "starting_structure": "a calculated one from the Alexandria database"}, "ground_state": {"method": "r²SCAN", "program": "dft", "energy_above_hull_meV_per_atom": 44, "magnetic_order": "none"}, "notes_on_the_results": {"notes": ["In the vibration at 320 cm⁻¹, with the largest move of an atom taken as 0.1 Å, the first-order changes of length include +0.04 Å for Ca–O (2.36 Å long) and −0.05 Å for Al–As (2.44 Å long).", "With a least direct gap of only 2.97 eV in r²SCAN, the Raman strengths are rough, and in our test a gap of 1.2 eV gave ZnO the wrong strongest line. They grow fast as a gap narrows, so any error in the gap shows in them, and a laser of 2.33 eV that is near the real gap, or above it, gives other strengths, by resonance."]}, "run_times": {"this_property": ["r²SCAN DFPT Γ-point phonons, permittivity and Born charges with their ground state (8 atoms, 147 k-points, 484-point k-mesh for the density and further k-points of its own for the field's response): 39 s on 16 vCPUs (AMD EPYC).", "r²SCAN DFPT Raman tensors and χ⁽²⁾ with their ground state (8 atoms, 72 k-points, 484-point k-mesh for the density and further k-points of its own for the field's response): 2.5 min on 16 vCPUs (AMD EPYC).", "Together these used 51 vCPU-minutes."]}}